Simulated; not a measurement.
{"formula": "La6IrPt3", "space_group": "P2_1/c", "property": "electric field gradients and quadrupole couplings", "method": {"name": "r²SCAN", "program": "dft", "known_error": "These runs use's own PAW data, which differ from the ground state's."}, "notes": ["The gradients are for atoms at rest. Vzz is the tensor's principal value of largest size. A coupling is the size of eQVzz/h, for the isotope's tabulated quadrupole moment Q (Stone, IAEA, INDC(NDS)-0833, 2021). A site's number counts its element's sites in the structure's order.", "Spin–orbit coupling is left out, which can move the gradients at and beside Ir and Pt. In our tests it moved some heavy elements' by next to nothing, and Bi's in Bi₂Se₃ by over half."], "caution": "Some of these results are doubtful; see the notes after them.", "values": {"sites": {"La1": {"Vzz_1e21_V_per_m2": 8.85, "asymmetry": 0.62, "isotope": "139La", "quadrupole_coupling_size_MHz": 44.1, "highest_NQR_line_MHz": 9.07}, "La2": {"Vzz_1e21_V_per_m2": 5.84, "asymmetry": 0.98, "isotope": "139La", "quadrupole_coupling_size_MHz": 29.1, "highest_NQR_line_MHz": 5.59}, "La3": {"Vzz_1e21_V_per_m2": 4.13, "asymmetry": 0.83, "isotope": "139La", "quadrupole_coupling_size_MHz": 20.6, "highest_NQR_line_MHz": 4.09}, "Ir": {"Vzz_1e21_V_per_m2": 15.2, "asymmetry": 0.15, "Vzz_axis": "at 13° to its shortest bond (to La)", "isotope": "191Ir", "quadrupole_coupling_size_MHz": 301, "highest_NQR_line_MHz": 151}, "Pt1": {"Vzz_1e21_V_per_m2": -22.5, "asymmetry": 0.53}, "Pt2": {"Vzz_1e21_V_per_m2": -16.9, "asymmetry": 0.8}}}, "structure": {"cell": {"a": 7.162, "b": 7.742, "c": 12.848, "beta": 122.31}, "sites": [["La", "4e", 0.0828, 0.066, 0.2448], ["La", "4e", 0.2632, 0.6843, 0.0872], ["La", "4e", 0.3887, 0.1773, 0.0725], ["Ir", "2a", 0, 0, 0], ["Pt", "2d", 0.5, 0, 0.5], ["Pt", "4e", 0.3074, 0.1032, 0.7633]], "relaxed_in": "r²SCAN", "starting_structure": "a calculated one from the Alexandria database"}, "ground_state": {"method": "r²SCAN", "program": "dft", "energy_above_hull_meV_per_atom": 31, "magnetic_order": "none"}, "notes_on_the_results": {"notes": ["Among the atoms of Ir, Vzz lies along 2 different directions.", "By Löwdin's projections in the DFT code, Ir's d orbitals hold 8.10 electrons, and dxy + dx²−y² − (dxz + dyz)/2 − dz² is +0.01, with z along the axis of Vzz. These counts move charge from anions to cations, so they compare only between sites with like neighbours, and to about 0.03 electron. A positive imbalance makes Vzz more positive, but uneven p orbitals, which aren't counted, often outweigh it.", "The gradient at Pt1 and Pt2 is what is left of large parts that cancel.", "The gradient at Ir is less sure than the known error says.", "At La1, La2, La3, Pt1 and Pt2, a coarser mesh of k-points may change the gradient by up to a quarter, or by 0.04 × 10²¹ V/m² where it is small.", "We haven't compared a gradient at Pt1 and Pt2 with measurement, so the known error doesn't cover it.", "Where the asymmetry is near 1, Vzz's sign and axis say little."]}, "run_times": {"this_property": ["r²SCAN single point with electric field gradients (20 atoms, 336 k-points): 2.4 min on 16 vCPUs (Intel Xeon).", "r²SCAN single point with electric field gradients on a coarser k-mesh as a check (20 atoms, 168 k-points): 4.9 min on 4 vCPUs (Intel Xeon).", "r²SCAN single point (20 atoms, 168 k-points): 1.8 min on 16 vCPUs (Intel Xeon).", "Together these used 85 vCPU-minutes."]}}